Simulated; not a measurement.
{"formula": "ErNi2Ge2", "space_group": "I4/mmm", "property": "relaxed structure and formation energy", "method": {"name": "r²SCAN", "program": "our DFT code", "known_error": "On compounds of trivalent lanthanides with 4f in the core in our tests, it missed measured volumes by 1.5% and five formation enthalpies by 0.1 eV per atom on average. Its competing phases and elements may have used one too. Put on one zero, their energies agreed within 0.13 meV per atom in nine of ten, but about one magnetic run in fifty ended in another state."}, "notes": ["A learned potential took the relaxation's first steps, and DFT finished it. No distortion of lower symmetry was looked for, except any that an order of spins or orbitals brings, so the crystal may be unstable against one.", "The hull is built from a list of measured and predicted phases of these elements, in the same method. Most of those were relaxed by a learned potential and then loosely by DFT, which in a few left the potential's cell as it was.", "The states at the Fermi level are averaged over about 0.1 eV.", "The formation energy is relative to hcp Er (taken without spin, though weak 5d moments would lower it by about 20 meV per atom), ferromagnetic fcc Ni and diamond Ge.", "Our list of phases has no other structure of this formula, so none was compared.", "Er is calculated as trivalent, with its 4f electrons held in the core, so their moment and levels are left out. Its PAW file is pslibrary's, regenerated with an added f projector that was set by agreement with VASP.", "Holding 4f in the core leaves false steps in formation energy from one lanthanide to the next. The energy above the hull mostly cancels these steps. A frozen 4f shell overstates the lanthanides' contraction. In our r²SCAN tests against measured cells, insulators' volumes were typically 2% too large with Pr or Nd and 1 to 2% too small with Dy to Tm, against 0.5% too large with Y, La or Lu."], "structure": {"cell": {"a": 4.018, "c": 9.67}, "sites": [["Er", "2a", 0, 0, 0], ["Ni", "4d", 0, 0.5, 0.25], ["Ge", "4e", 0, 0, 0.3715]], "relaxed_in": "r²SCAN", "before_relaxation": {"source": "a calculated one from the Materials Project", "space_group": "I4/mmm", "cell": {"a": 4.014, "c": 9.69}, "sites": [["Er", "2a", 0, 0, 0], ["Ni", "4d", 0, 0.5, 0.25], ["Ge", "4e", 0, 0, 0.3718]]}}, "values": {"formation_energy_eV_per_atom": -0.707, "energy_above_hull_meV_per_atom": 0, "band_gap_eV": 0.0, "states_at_fermi_level_per_eV_per_atom": 0.6, "unenhanced_sommerfeld_coefficient_mJ_per_K2_per_mol_of_atoms": 1.4, "density_g_per_cm3": 9.15, "volume_Å3_per_atom": 15.61, "magnetic_order_without_4f_moments": "none", "dimensions_of_bonding": 3, "is_polar": false, "nearest_neighbours_Å": {"Ni–Ge": 2.33, "Er–Ge": 3.1}, "neighbours": {"Er": "8 Ge at 3.10 Å and 8 Ni at 3.14 Å [2 more Ge at 3.59 Å]", "Ni": "4 Ge at 2.33 Å, 4 Ni at 2.84 Å and 4 Er at 3.14 Å", "Ge": "4 Ni at 2.33 Å, 1 Ge at 2.49 Å and 4 Er at 3.10 Å [1 more Er at 3.59 Å]"}, "lowest_mixture_of_other_formulas": [{"formula": "ErNi3Ge2", "space_group": "P6/m", "share_of_atoms": 0.6, "formation_energy_eV_per_atom": -0.631, "structure_is_from": "the Materials Project"}, {"formula": "ErNiGe2", "space_group": "Immm", "share_of_atoms": 0.4, "formation_energy_eV_per_atom": -0.726, "structure_is_from": "the Materials Project"}], "energy_above_that_mixture_meV_per_atom": -38}, "measured": ["The measured magnetic order of its Er atoms is antiferromagnetic, on a single crystal (quoted by Law et al., arXiv:cond-mat/0607455, 2006). The calculation holds the 4f electrons of Er in the core, and so leaves out their moments.", "A real order can be non-collinear, or repeat over a longer distance than any of the few arrangements that are calculated."], "notes_on_the_results": {"notes": ["The relaxed crystal is itself among the listed phases, one from the Materials Project, and the Materials Project or the COD lists a sample in its space group.", "No lower state came from starting with parallel or opposed spins. The first, coarse run had moments, which died in the relaxation."]}, "run_times": {"relaxation_and_ground_state": ["The learned potential PET-OMat, first guess at the structure, which DFT may not use (5 atoms): 9 s on 4 vCPUs (AMD EPYC).", "Our DFT code, r²SCAN single point, 13 runs: from 5 s (5 atoms, 400 k-points, light settings) to 30 s (10 atoms, 216 k-points, spin-polarised, light settings) on 4 vCPUs, summing to 2.5 min.", "Our DFT code, r²SCAN relaxation, 3 runs (5 atoms): from 12 s (1,125 k-points, 5 steps) to 25 s (512 k-points, spin-polarised, 6 steps) on 4 vCPUs (AMD EPYC), summing to 55 s.", "Our DFT code, r²SCAN single point with band energies (5 atoms, 576 k-points, bands at 284 k-points): 21 s on 4 vCPUs (AMD EPYC).", "Together these used 16 vCPU-minutes."]}}